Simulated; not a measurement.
{"material": "amorphous Hf₀.₉La₀.₁O₁.₆₇N₀.₁₉ on 3C-SiC", "family": "amorphous insulators on silicon, germanium and other cubic channels", "design": {"channel": "3C-SiC", "host": "Hf", "guest": "La", "share": 0.1, "nitrogen": 0.1}, "what": "one periodic stack of amorphous Hf₀.₉La₀.₁O₁.₆₇N₀.₁₉ and 3C-SiC(001), with two interfaces", "formula": "Hf25La3C60N7O64Si70", "method": "A stack is periodic, with two abrupt interfaces on 3C-SiC(001), and has no native oxide, interlayer, hydrogen or fixed charge. Both of the channel's faces end in Si. The insulator has just enough extra anions to take the electrons of the faces' cut bonds. The insulator was melted and quenched between the faces by the learned potential PET-MAD, with every mass set to 25 u, under restraints that keep the channel whole, its back bonds free of anions, the anions apart and the film unpolarised. Then r²SCAN relaxed it for up to about eight steps at one k-point, with the channel's inner planes held, and lined up the two sides by the potentials at their atoms. The insulator's edges are medians over 6 cells of the glass alone, which PET-MAD quenched and r²SCAN relaxed. They are from PBE0 with 1/ε∞ of exact exchange, in one snapshot of PET-MAD's zero-point and 300 K vibrations. The channel's edges are HSE06's at r²SCAN's lattice, with the valence edge raised as spin–orbit coupling raises r²SCAN's. The code is our DFT code, but for the channel's lattice and spin–orbit shift and the glass's ε∞, which are VASP's.", "check_against_measurements": {"summary": "This method failed its check, against internal photoemission from one group on 12 channels and photoemission from seven groups on silicon. Between channels, a change in the insulator's conduction edge over the channel's valence edge was 0.68 eV off (root mean square), where 0.5 was allowed and predicting no change gives 0.70. A change of insulator was 0.69 eV off for electrons, against 0.64, and 0.87 for holes, against 0.92. Without silica, both were about twice as far off as predicting no change. Against internal photoemission, the conduction edges of insulators other than silica lay 0.5 eV too low on silicon, on average, and 0.5 eV too high on germanium. Barriers for holes were 0.7 eV too high on average, and Al₂O₃'s and HfO₂'s on silicon 0.9 to 2.3 eV too high. Nine of the alloy channels weren't compared, SiGe among them. The channel's gap, which the barrier for electrons subtracts, is unchecked, as are the density, the permittivity and the bonds.", "properties": {}}, "caveats": ["The potential feels no long-range field, and it sets where the ions near the interface end up, and so the interface's dipole. Melting eight pairs again in r²SCAN moved their mean barriers by up to 0.7 eV, and the standard errors leave that out.", "A stack has a gap if r²SCAN gives it over 0.3 eV at its one k-point. The others are averaged in, and the mean is unsound if they are the majority.", "By our own rule, a cell is partly crystallised if its cations' strongest Bragg peak is over half a perfect crystal's. Glassy ones have 0.15 to 0.4 of it, and some lie between.", "The hybrid's gaps of these glasses can miss those of real films by about 2 eV either way. Silica's is 9.9 eV against a measured 8.9 (Afanas'ev and Stesmans, 2000)."], "this_stack": {"electron_barrier_ev": 2.322, "hole_barrier_ev": 0.561, "r2scan_gap_at_one_k_point_ev": 2.552}, "mean_of_all_stacks": {"electron_barrier_ev": 2.077, "hole_barrier_ev": 0.805, "percent_with_a_gap": 100.0}, "partly_crystallised": false, "strongest_bragg_peak_of_the_cations": 0.36, "mean_atom_of_the_channel_faces": {"bonds_to_insulator_anions": 2.0, "bonds_to_insulator_cations": 0.0, "bonds_along_the_face": 0.0, "share_with_under_four_bonds": 0.0}, "largest_force_left_ev_angstrom": 0.114, "quench_ps": 13.8, "structure_from_learned_potential": {"lattice_angstrom": [[8.708, 4.354, 0.0], [-4.354, 8.708, 0.0], [0.0, 0.0, 28.355]], "sites_fractional": [["Si", 0.0177, 0.005, 0.4572], ["Si", 0.3058, 0.1019, 0.4577], ["Si", 0.1711, 0.374, 0.4664], ["Si", 0.5189, 0.5163, 0.4652], ["Si", 0.3758, 0.7943, 0.463], ["Si", 0.7308, 0.9184, 0.4653], ["Si", 0.5975, 0.1986, 0.4595], ["Si", 0.8821, 0.2958, 0.457], ["Si", 0.8041, 0.6043, 0.4575], ["Si", 0.0852, 0.6926, 0.4573], ["C", 0.2467, 0.249, 0.422], ["C", 0.3519, 0.947, 0.4234], ["C", 0.4508, 0.6545, 0.4246], ["C", 0.5457, 0.3554, 0.4256], ["C", 0.6552, 0.0507, 0.4229], ["C", 0.752, 0.7598, 0.4241], ["C", 0.8454, 0.4504, 0.4205], ["C", 0.9509, 0.1504, 0.4205], ["C", 0.0526, 0.8492, 0.4205], ["C", 0.1477, 0.538, 0.4256], ["Si", 0.0998, 0.2005, 0.3826], ["Si", 0.2021, 0.899, 0.3829], ["Si", 0.3001, 0.5961, 0.3858], ["Si", 0.3981, 0.3035, 0.385], ["Si", 0.5039, 0.9977, 0.3846], ["Si", 0.6001, 0.7054, 0.3852], ["Si", 0.6955, 0.4007, 0.3836], ["Si", 0.8007, 0.0995, 0.3828], ["Si", 0.8998, 0.8024, 0.3832], ["Si", 0.999, 0.4965, 0.3836], ["C", 0.15, 0.05, 0.3455], ["C", 0.45, 0.15, 0.3455], ["C", 0.35, 0.45, 0.3455], ["C", 0.65, 0.55, 0.3455], ["C", 0.55, 0.85, 0.3455], ["C", 0.85, 0.95, 0.3455], ["C", 0.75, 0.25, 0.3455], ["C", 0.05, 0.35, 0.3455], ["C", 0.95, 0.65, 0.3455], ["C", 0.25, 0.75, 0.3455], ["Si", 0.0, 0.0, 0.3071], ["Si", 0.3, 0.1, 0.3071], ["Si", 0.2, 0.4, 0.3071], ["Si", 0.5, 0.5, 0.3071], ["Si", 0.4, 0.8, 0.3071], ["Si", 0.7, 0.9, 0.3071], ["Si", 0.6, 0.2, 0.3071], ["Si", 0.9, 0.3, 0.3071], ["Si", 0.8, 0.6, 0.3071], ["Si", 0.1, 0.7, 0.3071], ["C", 0.25, 0.25, 0.2687], ["C", 0.35, 0.95, 0.2687], ["C", 0.45, 0.65, 0.2687], ["C", 0.55, 0.35, 0.2687], ["C", 0.65, 0.05, 0.2687], ["C", 0.75, 0.75, 0.2687], ["C", 0.85, 0.45, 0.2687], ["C", 0.95, 0.15, 0.2687], ["C", 0.05, 0.85, 0.2687], ["C", 0.15, 0.55, 0.2687], ["Si", 0.1, 0.2, 0.2303], ["Si", 0.2, 0.9, 0.2303], ["Si", 0.3, 0.6, 0.2303], ["Si", 0.4, 0.3, 0.2303], ["Si", 0.5, 1.0, 0.2303], ["Si", 0.6, 0.7, 0.2303], ["Si", 0.7, 0.4, 0.2303], ["Si", 0.8, 0.1, 0.2303], ["Si", 0.9, 0.8, 0.2303], ["Si", 1.0, 0.5, 0.2303], ["C", 0.15, 0.05, 0.1919], ["C", 0.45, 0.15, 0.1919], ["C", 0.35, 0.45, 0.1919], ["C", 0.65, 0.55, 0.1919], ["C", 0.55, 0.85, 0.1919], ["C", 0.85, 0.95, 0.1919], ["C", 0.75, 0.25, 0.1919], ["C", 0.05, 0.35, 0.1919], ["C", 0.95, 0.65, 0.1919], ["C", 0.25, 0.75, 0.1919], ["Si", 0.0, 0.0, 0.1536], ["Si", 0.3, 0.1, 0.1536], ["Si", 0.2, 0.4, 0.1536], ["Si", 0.5, 0.5, 0.1536], ["Si", 0.4, 0.8, 0.1536], ["Si", 0.7, 0.9, 0.1536], ["Si", 0.6, 0.2, 0.1536], ["Si", 0.9, 0.3, 0.1536], ["Si", 0.8, 0.6, 0.1536], ["Si", 0.1, 0.7, 0.1536], ["C", 0.25, 0.25, 0.1152], ["C", 0.35, 0.95, 0.1152], ["C", 0.45, 0.65, 0.1152], ["C", 0.55, 0.35, 0.1152], ["C", 0.65, 0.05, 0.1152], ["C", 0.75, 0.75, 0.1152], ["C", 0.85, 0.45, 0.1152], ["C", 0.95, 0.15, 0.1152], ["C", 0.05, 0.85, 0.1152], ["C", 0.15, 0.55, 0.1152], ["Si", 0.0971, 0.1948, 0.0747], ["Si", 0.2003, 0.8985, 0.0763], ["Si", 0.3017, 0.5974, 0.0774], ["Si", 0.4001, 0.297, 0.0764], ["Si", 0.4979, 0.0029, 0.0764], ["Si", 0.5961, 0.7057, 0.0779], ["Si", 0.6984, 0.4035, 0.0776], ["Si", 0.8023, 0.103, 0.0761], ["Si", 0.9013, 0.8029, 0.0782], ["Si", 0.9988, 0.4976, 0.0775], ["C", 0.1482, 0.0441, 0.035], ["C", 0.4482, 0.1491, 0.0356], ["C", 0.3506, 0.4468, 0.0382], ["C", 0.6454, 0.5581, 0.0402], ["C", 0.5456, 0.854, 0.0378], ["C", 0.854, 0.9508, 0.0376], ["C", 0.7487, 0.2557, 0.038], ["C", 0.0432, 0.3467, 0.0352], ["C", 0.9509, 0.651, 0.0412], ["C", 0.2525, 0.745, 0.0393], ["Si", 0.0069, 0.9705, 0.9951], ["Si", 0.299, 0.0906, 0.9958], ["Si", 0.2007, 0.3906, 0.0016], ["Si", 0.5012, 0.5007, 0.0011], ["Si", 0.3942, 0.8034, 0.9988], ["Si", 0.6976, 0.9103, 0.0036], ["Si", 0.599, 0.2084, 0.9995], ["Si", 0.8817, 0.3264, 0.9972], ["Si", 0.7939, 0.6236, 0.0066], ["Si", 0.1048, 0.6842, 0.0037], ["Hf", 0.5272, 0.1715, 0.8491], ["O", 0.8805, 0.901, 0.8686], ["O", 0.8624, 0.6735, 0.7118], ["O", 0.509, 0.0839, 0.7004], ["Hf", 0.7764, 0.3916, 0.6574], ["O", 0.5696, 0.5544, 0.8893], ["Hf", 0.4306, 0.7148, 0.7864], ["O", 0.248, 0.1992, 0.7604], ["O", 0.8533, 0.2701, 0.9438], ["Hf", 0.2646, 0.8944, 0.8816], ["O", 0.1443, 0.4543, 0.7519], ["O", 0.8431, 0.5903, 0.8924], ["O", 0.9441, 0.6512, 0.4863], ["O", 0.6741, 0.0759, 0.5863], ["N", 0.1666, 0.9605, 0.8187], ["O", 0.2989, 0.89, 0.68], ["O", 0.8424, 0.4747, 0.8041], ["Hf", 0.92, 0.0376, 0.7049], ["O", 0.5241, 0.525, 0.7691], ["Hf", 0.1428, 0.9149, 0.6317], ["O", 0.3893, 0.328, 0.831], ["O", 0.6014, 0.6683, 0.6909], ["O", 0.4164, 0.7827, 0.8589], ["O", 0.3027, 0.8287, 0.5936], ["Hf", 0.4129, 0.7194, 0.6603], ["O", 0.6706, 0.5576, 0.4881], ["O", 0.312, 0.6592, 0.7246], ["N", 0.1238, 0.0888, 0.6791], ["O", 0.825, 0.5826, 0.6215], ["Hf", 0.8252, 0.1006, 0.8959], ["O", 0.7431, 0.2459, 0.4874], ["O", 0.3777, 0.5732, 0.616], ["O", 0.1287, 0.5822, 0.5559], ["O", 0.638, 0.0157, 0.8794], ["O", 0.7352, 0.3874, 0.7271], ["O", 0.2506, 0.3286, 0.5141], ["O", 0.417, 0.9162, 0.7666], ["Hf", 0.0728, 0.6375, 0.721], ["Hf", 0.6177, 0.9729, 0.7506], ["O", 0.9186, 0.9233, 0.6353], ["Hf", 0.2101, 0.2123, 0.5705], ["O", 0.2478, 0.2482, 0.9715], ["Hf", 0.9744, 0.8955, 0.8064], ["Hf", 0.8639, 0.1234, 0.597], ["O", 0.6598, 0.057, 0.9738], ["N", 0.5618, 0.3612, 0.9673], ["O", 0.2979, 0.5763, 0.8135], ["La", 0.3338, 0.5327, 0.8907], ["O", 0.1554, 0.5401, 0.9741], ["Hf", 0.7202, 0.5913, 0.7566], ["Hf", 0.0091, 0.5812, 0.8534], ["N", 0.3368, 0.9384, 0.9633], ["Hf", 0.3474, 0.4167, 0.7663], ["O", 0.6471, 0.9209, 0.5128], ["Hf", 0.4569, 0.2177, 0.6538], ["Hf", 0.3186, 0.647, 0.5547], ["Hf", 0.2387, 0.9968, 0.7398], ["O", 0.7442, 0.7628, 0.9747], ["Hf", 0.5146, 0.9555, 0.5674], ["O", 0.8296, 0.012, 0.7712], ["O", 0.6138, 0.1595, 0.7852], ["O", 0.1633, 0.3429, 0.6214], ["O", 0.3495, 0.0882, 0.8775], ["O", 0.4451, 0.6495, 0.9732], ["O", 0.7337, 0.9274, 0.6954], ["O", 0.8967, 0.3331, 0.5946], ["O", 0.0558, 0.88, 0.7324], ["O", 0.9297, 0.1678, 0.8403], ["Hf", 0.8057, 0.2735, 0.7892], ["O", 0.162, 0.0539, 0.4868], ["O", 0.8379, 0.4865, 0.977], ["O", 0.0536, 0.8175, 0.9743], ["O", 0.4529, 0.1402, 0.4871], ["O", 0.4323, 0.8089, 0.5166], ["O", 0.885, 0.9624, 0.4888], ["O", 0.4197, 0.5209, 0.5098], ["O", 0.1148, 0.423, 0.8734], ["La", 0.6691, 0.7749, 0.8768], ["N", 0.6438, 0.77, 0.7898], ["O", 0.5972, 0.3471, 0.6348], ["O", 0.8298, 0.1834, 0.6633], ["O", 0.0966, 0.6966, 0.6506], ["N", 0.6985, 0.2782, 0.8654], ["O", 0.9729, 0.0478, 0.947], ["O", 0.1463, 0.7145, 0.8849], ["O", 0.0669, 0.0652, 0.579], ["Hf", 0.7144, 0.4305, 0.9113], ["O", 0.2221, 0.742, 0.486], ["O", 0.9656, 0.2217, 0.7441], ["La", 0.1664, 0.2089, 0.8397], ["Hf", 0.0267, 0.5117, 0.6095], ["O", 0.0143, 0.3404, 0.4884], ["O", 0.9981, 0.456, 0.6805], ["O", 0.0065, 0.6932, 0.793], ["Hf", 0.7555, 0.7621, 0.6525], ["Hf", 0.1305, 0.2951, 0.6989], ["N", 0.3767, 0.1158, 0.5944], ["O", 0.3423, 0.3447, 0.6952], ["O", 0.5745, 0.8174, 0.6167]]}, "structure_after_r2scan": {"lattice_angstrom": [[8.708, 4.354, 0.0], [-4.354, 8.708, 0.0], [0.0, 0.0, 28.355]], "sites_fractional": [["Si", 0.0172, 0.0042, 0.4568], ["Si", 0.3058, 0.1016, 0.4572], ["Si", 0.1729, 0.373, 0.4669], ["Si", 0.5206, 0.5144, 0.4641], ["Si", 0.3797, 0.7926, 0.4637], ["Si", 0.7306, 0.9199, 0.464], ["Si", 0.5986, 0.1989, 0.4587], ["Si", 0.8833, 0.2961, 0.4566], ["Si", 0.8059, 0.6045, 0.4574], ["Si", 0.0885, 0.6929, 0.4576], ["C", 0.2471, 0.2494, 0.4217], ["C", 0.3534, 0.9456, 0.4236], ["C", 0.4518, 0.6537, 0.4242], ["C", 0.5474, 0.3554, 0.4246], ["C", 0.6558, 0.0516, 0.4218], ["C", 0.7528, 0.7597, 0.4239], ["C", 0.8465, 0.4508, 0.4202], ["C", 0.9513, 0.1501, 0.4202], ["C", 0.0537, 0.8487, 0.4204], ["C", 0.1495, 0.538, 0.4257], ["Si", 0.1001, 0.2008, 0.3827], ["Si", 0.2031, 0.8986, 0.3833], ["Si", 0.3008, 0.5964, 0.386], ["Si", 0.3986, 0.3034, 0.385], ["Si", 0.5041, 0.9976, 0.3847], ["Si", 0.6007, 0.705, 0.3853], ["Si", 0.6966, 0.4011, 0.3836], ["Si", 0.8013, 0.0999, 0.3827], ["Si", 0.9007, 0.8025, 0.3834], ["Si", 0.0003, 0.4966, 0.384], ["C", 0.15, 0.05, 0.3455], ["C", 0.45, 0.15, 0.3455], ["C", 0.35, 0.45, 0.3455], ["C", 0.65, 0.55, 0.3455], ["C", 0.55, 0.85, 0.3455], ["C", 0.85, 0.95, 0.3455], ["C", 0.75, 0.25, 0.3455], ["C", 0.05, 0.35, 0.3455], ["C", 0.95, 0.65, 0.3455], ["C", 0.25, 0.75, 0.3455], ["Si", 0.0, 0.0, 0.3071], ["Si", 0.3, 0.1, 0.3071], ["Si", 0.2, 0.4, 0.3071], ["Si", 0.5, 0.5, 0.3071], ["Si", 0.4, 0.8, 0.3071], ["Si", 0.7, 0.9, 0.3071], ["Si", 0.6, 0.2, 0.3071], ["Si", 0.9, 0.3, 0.3071], ["Si", 0.8, 0.6, 0.3071], ["Si", 0.1, 0.7, 0.3071], ["C", 0.25, 0.25, 0.2687], ["C", 0.35, 0.95, 0.2687], ["C", 0.45, 0.65, 0.2687], ["C", 0.55, 0.35, 0.2687], ["C", 0.65, 0.05, 0.2687], ["C", 0.75, 0.75, 0.2687], ["C", 0.85, 0.45, 0.2687], ["C", 0.95, 0.15, 0.2687], ["C", 0.05, 0.85, 0.2687], ["C", 0.15, 0.55, 0.2687], ["Si", 0.1, 0.2, 0.2303], ["Si", 0.2, 0.9, 0.2303], ["Si", 0.3, 0.6, 0.2303], ["Si", 0.4, 0.3, 0.2303], ["Si", 0.5, 1.0, 0.2303], ["Si", 0.6, 0.7, 0.2303], ["Si", 0.7, 0.4, 0.2303], ["Si", 0.8, 0.1, 0.2303], ["Si", 0.9, 0.8, 0.2303], ["Si", 1.0, 0.5, 0.2303], ["C", 0.15, 0.05, 0.1919], ["C", 0.45, 0.15, 0.1919], ["C", 0.35, 0.45, 0.1919], ["C", 0.65, 0.55, 0.1919], ["C", 0.55, 0.85, 0.1919], ["C", 0.85, 0.95, 0.1919], ["C", 0.75, 0.25, 0.1919], ["C", 0.05, 0.35, 0.1919], ["C", 0.95, 0.65, 0.1919], ["C", 0.25, 0.75, 0.1919], ["Si", 0.0, 0.0, 0.1536], ["Si", 0.3, 0.1, 0.1536], ["Si", 0.2, 0.4, 0.1536], ["Si", 0.5, 0.5, 0.1536], ["Si", 0.4, 0.8, 0.1536], ["Si", 0.7, 0.9, 0.1536], ["Si", 0.6, 0.2, 0.1536], ["Si", 0.9, 0.3, 0.1536], ["Si", 0.8, 0.6, 0.1536], ["Si", 0.1, 0.7, 0.1536], ["C", 0.25, 0.25, 0.1152], ["C", 0.35, 0.95, 0.1152], ["C", 0.45, 0.65, 0.1152], ["C", 0.55, 0.35, 0.1152], ["C", 0.65, 0.05, 0.1152], ["C", 0.75, 0.75, 0.1152], ["C", 0.85, 0.45, 0.1152], ["C", 0.95, 0.15, 0.1152], ["C", 0.05, 0.85, 0.1152], ["C", 0.15, 0.55, 0.1152], ["Si", 0.0979, 0.1944, 0.0749], ["Si", 0.2007, 0.8978, 0.0762], ["Si", 0.302, 0.5971, 0.0772], ["Si", 0.4002, 0.2969, 0.0762], ["Si", 0.4983, 0.0024, 0.0763], ["Si", 0.5965, 0.7046, 0.0778], ["Si", 0.6988, 0.4029, 0.0775], ["Si", 0.8024, 0.1024, 0.0761], ["Si", 0.9017, 0.8024, 0.0781], ["Si", 0.9989, 0.4974, 0.0775], ["C", 0.1495, 0.0437, 0.0356], ["C", 0.4487, 0.149, 0.036], ["C", 0.3509, 0.4465, 0.0383], ["C", 0.6463, 0.5573, 0.0404], ["C", 0.5464, 0.8527, 0.0382], ["C", 0.8547, 0.9504, 0.0377], ["C", 0.7492, 0.2549, 0.0385], ["C", 0.044, 0.3461, 0.0359], ["C", 0.9515, 0.6505, 0.0413], ["C", 0.2526, 0.7442, 0.0393], ["Si", 0.0099, 0.9699, 0.9958], ["Si", 0.3001, 0.0902, 0.9961], ["Si", 0.2006, 0.3901, 0.0019], ["Si", 0.5027, 0.4993, 0.0012], ["Si", 0.3952, 0.8023, 0.9993], ["Si", 0.698, 0.9095, 0.0041], ["Si", 0.5998, 0.2077, 0.9997], ["Si", 0.8837, 0.3241, 0.9982], ["Si", 0.7952, 0.6219, 0.0068], ["Si", 0.1052, 0.6836, 0.0036], ["Hf", 0.543, 0.166, 0.8491], ["O", 0.8991, 0.8979, 0.8695], ["O", 0.8855, 0.6598, 0.713], ["O", 0.5354, 0.0742, 0.6994], ["Hf", 0.8015, 0.3787, 0.6591], ["O", 0.5837, 0.5524, 0.8898], ["Hf", 0.4566, 0.7069, 0.7889], ["O", 0.2762, 0.1864, 0.7606], ["O", 0.8576, 0.2661, 0.9452], ["Hf", 0.2802, 0.8899, 0.8819], ["O", 0.1669, 0.4412, 0.7553], ["O", 0.8577, 0.5835, 0.8936], ["O", 0.9464, 0.6513, 0.4858], ["O", 0.703, 0.0505, 0.588], ["N", 0.184, 0.9523, 0.8185], ["O", 0.3222, 0.874, 0.6823], ["O", 0.8666, 0.464, 0.8061], ["Hf", 0.9435, 0.0266, 0.7072], ["O", 0.5508, 0.5169, 0.7719], ["Hf", 0.1658, 0.9012, 0.6344], ["O", 0.409, 0.3241, 0.8322], ["O", 0.6243, 0.6547, 0.6927], ["O", 0.4348, 0.7813, 0.8601], ["O", 0.3259, 0.821, 0.5952], ["Hf", 0.4353, 0.7042, 0.6619], ["O", 0.6714, 0.558, 0.4871], ["O", 0.3385, 0.6409, 0.7267], ["N", 0.1488, 0.0768, 0.6809], ["O", 0.8505, 0.5695, 0.6234], ["Hf", 0.8401, 0.0988, 0.896], ["O", 0.7437, 0.2466, 0.4861], ["O", 0.3969, 0.5631, 0.6155], ["O", 0.1404, 0.5802, 0.5576], ["O", 0.6539, 0.012, 0.8808], ["O", 0.7598, 0.3766, 0.7288], ["O", 0.2492, 0.3236, 0.5151], ["O", 0.4413, 0.9054, 0.7671], ["Hf", 0.0948, 0.623, 0.7233], ["Hf", 0.6397, 0.9657, 0.7512], ["O", 0.9427, 0.9103, 0.6375], ["Hf", 0.2316, 0.2011, 0.5713], ["O", 0.2485, 0.2479, 0.9724], ["Hf", 0.9917, 0.8843, 0.8073], ["Hf", 0.8889, 0.1069, 0.5996], ["O", 0.659, 0.0553, 0.9751], ["N", 0.5627, 0.3602, 0.9672], ["O", 0.3206, 0.5718, 0.8148], ["La", 0.3486, 0.5274, 0.8922], ["O", 0.1552, 0.539, 0.9746], ["Hf", 0.7453, 0.5821, 0.759], ["Hf", 0.0244, 0.5721, 0.8553], ["N", 0.3399, 0.938, 0.9642], ["Hf", 0.3722, 0.4138, 0.7672], ["O", 0.6411, 0.9301, 0.5098], ["Hf", 0.4781, 0.211, 0.6548], ["Hf", 0.3313, 0.64, 0.5555], ["Hf", 0.261, 0.9847, 0.7416], ["O", 0.745, 0.7616, 0.975], ["Hf", 0.5315, 0.9431, 0.5703], ["O", 0.8492, 0.0078, 0.773], ["O", 0.6317, 0.1524, 0.7857], ["O", 0.1898, 0.3295, 0.6229], ["O", 0.3635, 0.0837, 0.8776], ["O", 0.4464, 0.6483, 0.9733], ["O", 0.7591, 0.9122, 0.6979], ["O", 0.9231, 0.318, 0.5966], ["O", 0.0755, 0.869, 0.734], ["O", 0.9484, 0.1669, 0.8421], ["Hf", 0.8256, 0.2638, 0.7899], ["O", 0.1615, 0.0529, 0.4857], ["O", 0.8401, 0.484, 0.9778], ["O", 0.0539, 0.8168, 0.9744], ["O", 0.4524, 0.1444, 0.485], ["O", 0.4416, 0.7993, 0.5168], ["O", 0.8845, 0.9611, 0.488], ["O", 0.4206, 0.5123, 0.5085], ["O", 0.1329, 0.4163, 0.8748], ["La", 0.688, 0.7722, 0.8789], ["N", 0.6708, 0.7624, 0.792], ["O", 0.6234, 0.334, 0.6356], ["O", 0.8538, 0.171, 0.6653], ["O", 0.1236, 0.6825, 0.6533], ["N", 0.7141, 0.2736, 0.8653], ["O", 0.9828, 0.05, 0.9479], ["O", 0.1626, 0.7082, 0.8855], ["O", 0.093, 0.0516, 0.5812], ["Hf", 0.7254, 0.4267, 0.9115], ["O", 0.2256, 0.7422, 0.4863], ["O", 0.9921, 0.2097, 0.7464], ["La", 0.1837, 0.2055, 0.8375], ["Hf", 0.0503, 0.4983, 0.6118], ["O", 0.0154, 0.3409, 0.4875], ["O", 0.0241, 0.4432, 0.683], ["O", 0.0253, 0.6819, 0.7943], ["Hf", 0.7771, 0.7491, 0.6543], ["Hf", 0.1562, 0.2826, 0.7012], ["N", 0.4031, 0.1097, 0.5943], ["O", 0.367, 0.3379, 0.6968], ["O", 0.5961, 0.801, 0.6183]]}, "definitions": "The barrier for holes is the channel's valence edge less the insulator's, and that for electrons is the insulator's conduction edge less the channel's. By our own rule, the glass's valence edge passes over one filled level for every 20 anions, which in oxides usually puts it 0.2 to 0.7 eV under the highest, and with nitrogen can put it further. Its conduction edge passes over up to as many empty levels that are spread over fewer than ten atoms.", "run_times": ["r²SCAN and HSE06 on the channel's crystal in our DFT code (8 atoms): 9 s on 16 vCPUs (AMD EPYC).", "melt, quench and vibrations of the glass with PET-MAD, 6 runs (100 atoms): 1,601 to 2,308 s each on 4 vCPUs (AMD EPYC).", "r²SCAN relaxation of the glass in our DFT code, 6 runs (100 atoms): 247 to 992 s each on 16 vCPUs (Intel Xeon).", "levels of the glass in our DFT code, once with HSE06 and twice with dielectric-dependent PBE0, 6 runs (100 atoms): 444 to 2,434 s each on 16 vCPUs (AMD EPYC, Intel Xeon).", "melt and quench of the insulator on the channel with PET-MAD, 10 runs (229 atoms): 585 to 1,123 s each on 16 vCPUs (AMD EPYC, Intel Xeon).", "r²SCAN relaxation of the stack in our DFT code, 10 runs (229 atoms): 126 to 320 s each on 16 vCPUs (AMD EPYC, Intel Xeon)."]}